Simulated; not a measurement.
{"formula": "Mg6Rh5Pt", "space_group": "Immm", "property": "Bader charges", "method": {"name": "r²SCAN, with Bader's analysis of the density", "program": "our DFT code", "known_error": "In our tests on over 100 crystals, our DFT code's and VASP's mean charges of an element differed by 0.01 e in the median, and by about 0.3 e at most, in perchlorates, where our DFT code's match a calculation with all the electrons."}, "notes": ["Sites are numbered by element in the order of the structure's list, and are given only where an element's atoms differ by 0.05 e or more.", "A Bader charge is not an oxidation state: in a salt it's usually smaller, and in an alloy it also counts how the atoms share the space.", "Our own script averages the atoms' charges, and gives any maximum of the density on a bond between two like atoms of a non-metal or metalloid to those atoms.", "Electrons between the atoms, as in an electride, count as an atom's unless the density has a maximum there.", "The values leave out spin–orbit coupling."], "structure": {"cell": {"a": 4.377, "b": 6.191, "c": 13.131}, "sites": [["Mg", "4g", 0, 0.2458, 0], ["Mg", "8l", 0, 0.2521, 0.3323], ["Rh", "2b", 0, 0.5, 0.5], ["Rh", "4i", 0, 0, 0.1676], ["Rh", "4j", 0.5, 0, 0.3347], ["Pt", "2c", 0.5, 0.5, 0]], "relaxed_in": "r²SCAN", "starting_structure": "a calculated one from the Alexandria database"}, "values": {"mean_charges_e": {"Mg": 1.59, "Rh": -1.54, "Pt": -1.87}, "charges_of_unlike_sites_e": {"Rh1": -1.49, "Rh2": -1.62, "Rh3": -1.47}, "mean_basin_volumes_Å3": {"Mg": 5.1, "Rh": 24.1, "Pt": 26.7}}, "ground_state": {"method": "r²SCAN", "program": "our DFT code", "energy_above_hull_meV_per_atom": 0, "magnetic_order": "none"}, "run_times": {"this_property": ["Our DFT code, r²SCAN single point with Bader charges (12 atoms, 480 k-points): 54 s on 4 vCPUs (Intel Xeon)."]}}